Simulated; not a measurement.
{"subject": "a clean grain boundary", "material": "Hf (hcp)", "boundary": "(20-23)[1-210] symmetric tilt boundary", "method": "Plane-wave PAW DFT in our DFT code, at 0 K, without vibrations or spin–orbit coupling. The cell is a periodic bicrystal of 52 atoms, with two equivalent boundaries about 14 Å apart. r²SCAN relaxed its atoms (to 0.01 eV/Å, from a shaken start in place of the program's test for saddles) and its third vector, with the other two held at r²SCAN's bulk lattice. The boundary's energy is the bicrystal's excess over the perfect crystal, on the same k-points in the plane. The work of separation is the energy to part one boundary into two faces in the same repeat, so it has no plastic work and no larger reconstruction. The faces are as the cut leaves them, and may keep part of the boundary. r²SCAN relaxed the faces on a coarser mesh, and their energy is on the bicrystal's. The values in PBEsol and RPBE are single points on r²SCAN's structures, scaled evenly to each method's own bulk volume. The bicrystal's mesh has 88 k-points, a Gaussian smearing of 0.15 eV is extrapolated to none, and the smooth cutoff's middle is 450 eV in r²SCAN, 450 eV in PBEsol and 450 eV in RPBE. The search for lower electronic states was on for these energies.", "search": "Potentials only proposed the structures. 3,027 trials, many with annealing, varied the grains' slide and the boundary's number of atoms, in repeats of up to 2 coincidence cells. Most ran on the learned potential NEP89, and the learned potential PET-MAD ranked the best. The first two searches, which were independent, ended on the same energy. r²SCAN relaxed 4 candidates, and this is the lowest that ended soundly, or the simplest within 0.003 J/m² plus 0.7% of it. The cut is the weakest that the potential found among 29 flat and wavy ones, with the two weakest compared in r²SCAN.", "lab_check": "This sort missed its lab check, of clean boundaries in metals. The median of three of our higher-energy boundaries stood for a polycrystal. The energies were measured hot, and ours are at 0 K. Works of separation are unchecked.", "our_tests": "These are of samples from all our crystals. Of 62 boundaries searched again, about three times as long and from other seeds, 4 fell by 3 to 5% in energy and no other by over 1%. In 30, grains 1.7 times as thick changed the energy by 1.3% on average (at most 6.5%), and the excess volume by 0.03 Å (10% of its mean). Relaxing 13 again, with no symmetry and the program's own tolerances and test for saddles, left 12 within 0.5%, while one grain of the other transformed. On six, VASP's r²SCAN was within 3% of our DFT code's in the work of separation, and in the energy within 4%, or 0.003 J/m² for a twin of 0.02.", "geometry": {"relation": "The upper grain is the lower one turned by 180° about the boundary's normal.", "disorientation_deg": 79, "lower_grain's_directions": {"x": "[1-210]", "y": "[30-3-4]"}, "r²SCAN_lattice_constants_A": [3.198, 3.198, 5.047], "in_series": ["symmetric tilt about [1-210], at 101° (the tilt angle, which is 0° on (0001))", "twins by 180° about the boundary's normal"]}, "boundary_energy_J_m2": {"r²SCAN": 0.799, "PBEsol": 0.742, "RPBE": 0.727}, "work_of_separation_J_m2": {"r²SCAN": 3.27, "PBEsol": 3.34, "RPBE": 2.77}, "agreement": "The methods agree on the sign of the boundary's energy, and span 9% of r²SCAN's value. The methods agree on the sign of the work of separation, and span 17% of r²SCAN's value.", "r²SCAN_plain_faces": {"about": "r²SCAN relaxed the perfect crystal's slab, 14 Å thick or more and in its smallest repeat, at the flat cut on this plane that the potential found weakest. Where the grains' planes differ, it's the mean of their two slabs. The work to those faces is the work of that cleaving less the boundary's energy.", "work_of_cleaving_the_perfect_crystal_J_m2": 4.07, "work_of_separation_to_those_faces_J_m2": 3.27}, "r²SCAN_form": {"about": "A bond joins atoms within 3.84 Å. An atom is disturbed if its nearest shells, of twelve or more atoms, lie, as a root mean square, over a tenth of the shortest bond from their places in either grain. A hole's radius is the distance from its middle to the nearest nucleus. Counts are for one boundary.", "excess_volume_A3_per_A2": 0.09, "repeat_in_coincidence_cells": 1, "repeat's_area_A2": 41.8, "the_boundary's_plane_is": "no mirror or glide plane", "disturbed_atoms_per_nm2": 21.5, "net_bonds_missing_per_nm2": 0.0, "bonds_cut_in_separation_per_nm2": 40.7, "shortest_distances_A": {"bicrystal": {"Hf–Hf": 2.78}, "bulk": {"Hf–Hf": 3.13}}, "roomiest_hole's_radius_A": {"bicrystal": 2.26, "bulk": 2.24}}, "r²SCAN_sites": {"about": "The 12 most disturbed of the boundary's unlike sites, and then the bulk's.", "columns": ["element", "height_over_the_boundary_A", "in_each_repeat", "bonds", "shortest_bond_A", "mean_bond_A", "voronoi_volume_A3"], "rows": [["Hf", -1.61, 1, 11, 2.82, 3.06, 20.7], ["Hf", -1.59, 1, 13, 3.0, 3.29, 24.0], ["Hf", 2.32, 1, 11, 3.0, 3.1, 21.9], ["Hf", 0.52, 1, 11, 2.78, 3.05, 20.5], ["Hf", 0.69, 1, 13, 3.05, 3.31, 24.6], ["Hf", 2.16, 1, 13, 3.07, 3.26, 23.7], ["Hf", 1.01, 1, 12, 2.97, 3.18, 22.5], ["Hf", -0.03, 1, 12, 3.0, 3.18, 22.6], ["Hf", -1.22, 1, 12, 3.02, 3.13, 21.5], ["Hf", -4.31, 1, 12, 2.82, 3.21, 22.8], ["Hf", -1.93, 1, 12, 3.0, 3.22, 23.4], ["Hf", 4.39, 1, 12, 3.06, 3.16, 22.0], ["Hf", "bulk", null, 12, 3.13, 3.16, 22.4]]}, "r²SCAN_other_forms": [{"repeat_in_coincidence_cells": 1, "boundary_energy_J_m2": 0.918, "excess_volume_A3_per_A2": 0.08}, {"repeat_in_coincidence_cells": 1, "boundary_energy_J_m2": 0.921, "excess_volume_A3_per_A2": 0.06}], "r²SCAN_structure": {"about": "The relaxed bicrystal, in Cartesian Å. One boundary lies at z = 13.99, and the other at about 0.", "cell": [[3.198, 0.0, 0.0], [-1.599, 13.074, 0.0], [0.0, 0.0, 27.982]], "atoms": ["Hf 0.80 6.81 0.52", "Hf 2.40 1.14 0.69", "Hf 2.40 4.17 1.01", "Hf -0.80 8.89 2.16", "Hf -0.80 11.96 2.32", "Hf 0.80 6.14 3.22", "Hf 0.80 2.86 3.25", "Hf 2.40 0.47 4.39", "Hf 0.80 10.46 4.48", "Hf -0.80 7.87 5.28", "Hf 2.40 4.70 5.40", "Hf 0.80 2.21 6.40", "Hf -0.80 12.16 6.67", "Hf 0.80 9.65 7.47", "Hf 0.80 6.49 7.54", "Hf 2.40 3.92 8.48", "Hf 2.40 0.81 8.77", "Hf -0.80 8.32 9.68", "Hf -0.80 11.40 9.79", "Hf 0.80 5.70 10.46", "Hf 0.80 2.53 10.84", "Hf 2.40 0.09 12.06", "Hf -0.80 7.51 12.38", "Hf 0.80 10.18 12.40", "Hf 2.40 4.40 12.77", "Hf 0.80 2.07 13.96", "Hf 0.80 6.27 14.51", "Hf -0.80 11.94 14.68", "Hf -0.80 8.90 15.00", "Hf 2.40 4.18 16.15", "Hf 2.40 1.12 16.31", "Hf 0.80 6.94 17.21", "Hf 0.80 10.21 17.24", "Hf -0.80 12.61 18.38", "Hf 0.80 2.62 18.47", "Hf 2.40 5.21 19.28", "Hf -0.80 8.37 19.40", "Hf 0.80 10.86 20.39", "Hf 2.40 0.92 20.66", "Hf 0.80 3.43 21.46", "Hf 0.80 6.58 21.53", "Hf -0.80 9.16 22.47", "Hf -0.80 12.27 22.76", "Hf 2.40 4.76 23.67", "Hf 2.40 1.68 23.78", "Hf 0.80 7.37 24.45", "Hf 0.80 10.55 24.83", "Hf -0.80 12.98 26.05", "Hf 2.40 5.57 26.37", "Hf 0.80 2.89 26.39", "Hf -0.80 8.68 26.76", "Hf 0.80 11.01 27.95"]}, "notes_on_the_results": {"doubts": ["In r²SCAN and RPBE the cleaved cell is spin-polarised."]}, "run_times": ["search for the boundary's low forms, on the learned potential NEP89 (in LAMMPS) and the learned potential PET-MAD, 2 runs: 285 to 631 s each on 16 vCPUs (AMD EPYC, Intel Xeon).", "r²SCAN relaxation of the bulk, in our DFT code (2 atoms): 24 s on 16 vCPUs (AMD EPYC).", "r²SCAN relaxation of one form of the boundary, with single points of it and of the perfect crystal, in our DFT code, 4 runs (46 to 52 atoms): 339 to 522 s each on 16 vCPUs (AMD EPYC, Intel Xeon, Intel Xeon 6975P-C).", "r²SCAN single points of the bicrystal and the perfect crystal, in our DFT code (52 atoms): 2,662 s on 16 vCPUs (Intel Xeon).", "search for the weakest cut, on the learned potential PET-MAD (52 atoms): 30 s on 16 vCPUs (Intel Xeon).", "r²SCAN relaxation and single point of the cleaved cell, in our DFT code, 2 runs (52 atoms): 11,854 to 15,584 s each on 16 vCPUs (AMD EPYC).", "PBEsol relaxation of the bulk, in our DFT code (2 atoms): 19 s on 16 vCPUs (AMD EPYC).", "PBEsol single points of the bicrystal and the perfect crystal, in our DFT code (52 atoms): 40 s on one H100.", "PBEsol single point of the cleaved cell, in our DFT code (52 atoms): 51 s on one H100.", "RPBE relaxation of the bulk, in our DFT code (2 atoms): 31 s on 16 vCPUs (Intel Xeon).", "RPBE single points of the bicrystal and the perfect crystal, in our DFT code (52 atoms): 34 s on one H100.", "RPBE single point of the cleaved cell, in our DFT code (52 atoms): 83 s on one H100.", "r²SCAN single points of the bicrystal and the perfect crystal, in our DFT code, 2 runs (46 to 50 atoms): 59 to 60 s each on one H100.", "search for the perfect crystal's weakest flat cut, on the learned potential PET-MAD (28 atoms): 14 s on 8 vCPUs (AMD EPYC).", "r²SCAN relaxation and single point of the cleaved cell, in our DFT code (28 atoms): 224 s on one H100."]}